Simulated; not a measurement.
{"formula": "Ni7InSb2", "space_group": "I4/mmm", "property": "electric field gradients and quadrupole couplings", "method": {"name": "r²SCAN", "program": "our DFT code", "known_error": "In our tests on 74 crystals, 83 quadrupole couplings of various elements lay typically 10% from the measured ones, and within 25% four times in five, though small ones can be far off."}, "notes": ["The gradients are for atoms at rest. Vzz is the tensor's principal value of largest size. A coupling is the size of eQVzz/h, for the isotope's tabulated quadrupole moment Q (Stone, IAEA, INDC(NDS)-0833, 2021). A site's number counts its element's sites in the structure's order.", "Spin–orbit coupling is left out, which can move the gradients at and beside In and Sb. In our tests it moved some heavy elements' by next to nothing, and Bi's in Bi₂Se₃ by over half."], "caution": "Some of these results are doubtful; see the notes after them.", "structure": {"cell": {"a": 3.688, "c": 21.194}, "sites": [["Ni", "2a", 0, 0, 0], ["Ni", "4d", 0, 0.5, 0.25], ["Ni", "8g", 0, 0.5, 0.0869], ["In", "2b", 0, 0, 0.5], ["Sb", "4e", 0, 0, 0.168]], "relaxed_in": "r²SCAN", "starting_structure": "a calculated one from the Alexandria database"}, "values": {"sites": {"Ni1": {"Vzz_1e21_V_per_m2": -2.09, "asymmetry": 0.0, "isotope": "61Ni", "quadrupole_coupling_size_MHz": 8.2, "highest_NQR_line_MHz": 4.1}, "Ni2": {"Vzz_1e21_V_per_m2": 2.65, "asymmetry": 0.0, "isotope": "61Ni", "quadrupole_coupling_size_MHz": 10.4, "highest_NQR_line_MHz": 5.19}, "Ni3": {"Vzz_1e21_V_per_m2": 2.49, "asymmetry": 0.79, "isotope": "61Ni", "quadrupole_coupling_size_MHz": 9.75, "highest_NQR_line_MHz": 5.36}, "In": {"Vzz_1e21_V_per_m2": -2.89, "asymmetry": 0.0, "isotope": "115In", "quadrupole_coupling_size_MHz": 54.0, "highest_NQR_line_MHz": 9.0}, "Sb": {"Vzz_1e21_V_per_m2": -7.78, "asymmetry": 0.0, "Vzz_axis": "along c", "isotope": "121Sb", "quadrupole_coupling_size_MHz": 102, "highest_NQR_line_MHz": 30.7}}}, "ground_state": {"method": "r²SCAN", "program": "our DFT code", "energy_above_hull_meV_per_atom": 116, "magnetic_order": "none"}, "notes_on_the_results": {"notes": ["By Löwdin's projections, Sb's p orbital along the axis of Vzz holds 1.28 electrons, and the two across it 1.20 each on average. These counts move charge from anions to cations, so they compare only between sites with like neighbours, and to about 0.03 electron. In our tests an imbalance of under 0.2 electron followed the gradient poorly.", "The gradient at Ni1, Ni2 and Ni3 is less sure than the known error says. In our repeats of gradients over 0.3 × 10²¹ V/m² that passed our other checks, our DFT code's and VASP's sizes differed by over a quarter at 17 of 48 sites of Ni and 12 of 44 of Ir, against 4% of all others.", "At Ni1, Ni2, Ni3 and In, a coarser mesh of k-points may change the gradient by up to a quarter, or by 0.04 × 10²¹ V/m² where it is small."]}, "run_times": {"this_property": ["Our DFT code, r²SCAN single point with electric field gradients (10 atoms, 3,125 k-points): 33 s on 16 vCPUs (Intel Xeon).", "Our DFT code, r²SCAN single point with electric field gradients (10 atoms, 1,323 k-points): 72 s on 4 vCPUs (Intel Xeon).", "Our DFT code, r²SCAN single point (10 atoms, 675 k-points): 45 s on 4 vCPUs (Intel Xeon).", "Together these used 17 vCPU-minutes."]}}